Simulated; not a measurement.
{"formula": "Rb3Ac2ScTe6", "space_group": "C2/m", "property": "electric field gradients and quadrupole couplings", "method": {"name": "r²SCAN+rVV10", "program": "dft", "known_error": "In our tests on 74 crystals, 83 quadrupole couplings of various elements lay typically 10% from the measured ones, and within 25% four times in five, though small ones can be far off."}, "notes": ["The gradients are for atoms at rest. Vzz is the tensor's principal value of largest size. A coupling is the size of eQVzz/h, for the isotope's tabulated quadrupole moment Q (Stone, IAEA, INDC(NDS)-0833, 2021). A site's number counts its element's sites in the structure's order.", "Spin–orbit coupling is left out, which can move the gradients at and beside Te. In our tests it moved some heavy elements' by next to nothing, and Bi's in Bi₂Se₃ by over half.", "We haven't compared a gradient at Ac with measurement, so the known error doesn't cover it.", "The remaining notes are on the crystal's structure and ground state.", "The gap in r²SCAN+rVV10 is typically 20 to 30% too narrow, by our tests.", "With spin–orbit coupling a gap in r²SCAN+rVV10 is usually too narrow, so it needn't be nearer the real one than the gap without."], "values": {"sites": {"Rb1": {"Vzz_1e21_V_per_m2": -3.74, "asymmetry": 0.46, "isotope": "87Rb", "quadrupole_coupling_size_MHz": 12.1, "highest_NQR_line_MHz": 6.25}, "Rb2": {"Vzz_1e21_V_per_m2": -3.03, "asymmetry": 0.01, "isotope": "87Rb", "quadrupole_coupling_size_MHz": 9.78, "highest_NQR_line_MHz": 4.89}, "Sc": {"Vzz_1e21_V_per_m2": -0.26, "asymmetry": 0.35, "Vzz_axis": "at 53° to its shortest bond (to Te)", "isotope": "45Sc", "quadrupole_coupling_size_MHz": 1.38, "highest_NQR_line_MHz": 0.293}, "Ac": {"Vzz_1e21_V_per_m2": 7.24, "asymmetry": 0.05}, "Te1": {"Vzz_1e21_V_per_m2": 9.09, "asymmetry": 0.01}, "Te2": {"Vzz_1e21_V_per_m2": 8.81, "asymmetry": 0.01}}}, "structure": {"cell": {"a": 8.1, "b": 14.032, "c": 8.857, "beta": 107.88}, "sites": [["Rb", "2a", 0, 0, 0], ["Rb", "4g", 0, 0.3256, 0], ["Sc", "2d", 0, 0.5, 0.5], ["Ac", "4h", 0, 0.1657, 0.5], ["Te", "4i", 0.2661, 0, 0.7091], ["Te", "8j", 0.221, 0.3474, 0.7061]], "relaxed_in": "r²SCAN+rVV10", "starting_structure": "a calculated one from the Alexandria database"}, "ground_state": {"method": "r²SCAN+rVV10", "program": "dft", "energy_above_hull_meV_per_atom": 30, "magnetic_order": "none"}, "run_times": {"this_property": ["r²SCAN+rVV10 single point with electric field gradients (12 atoms, 100 k-points): 18 s on 16 vCPUs (Intel Xeon)."]}}